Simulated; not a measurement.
{"formula": "YSc7", "space_group": "Immm", "property": "magnetic ground state among collinear orders", "method": {"name": "r²SCAN", "program": "dft", "known_error": "On metals with no moment on V to Ni or in an f shell in our tests, it told rightly whether a magnet has a net moment or is an antiferromagnet in 4 of 7, gave moments to 7 of 18 that have no magnetic order, and made weak magnets' moments several times too large. Its competing phases and elements may have used any of our builds. Put on one zero, their energies agreed within 0.13 meV per atom in nine of ten, but about one magnetic run in fifty ended in another state."}, "notes": ["The moments are spins alone, and a site's is that within a sphere whose radius is about 0.4 of its atom's shortest bond.", "A label such as Sc1 counts that element's sites, in the structure's order.", "r²SCAN can give a metal moments that are too large, or that the real one lacks, and can choose the wrong order."], "caution": "Some of these results are doubtful; see the notes after them.", "values": {"magnetic_order": "antiferromagnetic", "kind_of_order_is_decided_in_this_method": true, "net_moment_μB_per_formula_unit": 0.0, "site_moments_μB": {"Sc1": [0.54, -0.54], "Sc2": [0.28, -0.28], "Sc3": [0.37, -0.37]}, "list_of_orders": [{"order": "the ground state's order (spins opposed in all of the Sc2–Sc3 pairs at 3.13 Å, none of the Sc3–Sc3 pairs at 3.27 Å and all at 3.41 Å)", "energy_meV_per_magnetic_atom": -4.7}, {"order": "spins opposed in 1/3 of the Sc3–Sc3 pairs at 3.27 Å and all at 3.41 Å (0.3 μB on only 4/7 of the Sc)", "energy_meV_per_magnetic_atom": -0.9}, {"order": "parallel spins (0.2 μB on Y)", "energy_meV_per_magnetic_atom": 0}]}, "structure": {"cell": {"a": 3.264, "b": 10.342, "c": 12.35}, "sites": [["Y", "2a", 0, 0, 0], ["Sc", "2d", 0.5, 0, 0.5], ["Sc", "4j", 0.5, 0, 0.2435], ["Sc", "8l", 0, 0.2275, 0.3684]], "relaxed_in": "r²SCAN", "starting_structure": "a calculated one from the Alexandria database"}, "ground_state": {"method": "r²SCAN", "program": "dft", "energy_above_hull_meV_per_atom": 51}, "notes_on_the_results": {"notes": ["By their coarse meshes of k-points, the list's energies can be several meV off.", "Spins are opposed in all of the Sc2–Sc3 pairs at 3.14 Å and in none of the Sc1–Sc2 pairs at 3.17 Å. The spins form alternating (120) layers, 1.4 Å apart.", "This is the lowest state found from 64 collinear starts. The list's distances and energies, per Sc, are from rougher runs with fewer k-points, on the structure relaxed from parallel spins. With the two compared states relaxed and with the full k-points, this state lies 5.8 meV per Sc below parallel spins. The list leaves out further states, from +6.1 up."]}}